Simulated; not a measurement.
{"formula": "Rb2ZrF6", "space_group": "P-3m1", "property": "relaxed structure and ground state", "method": {"name": "r²SCAN+rVV10", "program": "dft", "in_general": "The crystal is relaxed with density functional theory in a plane-wave PAW code, using r²SCAN+rVV10, with spin. That is r²SCAN, a meta-GGA functional, with the nonlocal rVV10 term for dispersion forces. DFT starts from a learned potential's guess (PET-MAD or PET-OMat) where that lies near the starting structure, and from the starting structure too where the guess goes far. A few collinear magnetic orders are tried wherever a moment survives, and the relaxation keeps the starting symmetry unless such an order lowers it. All this is at 0 K, for perfectly ordered crystals, without zero-point energy, spin–orbit coupling or a Hubbard U."}, "values": {"volume_Å3_per_atom": 16.62, "density_g_per_cm3": 4.18, "formation_energy_eV_per_atom": -3.714, "cohesive_energy_eV_per_atom": 5.15, "band_gap_eV": 7.58, "least_direct_gap_eV": 7.58, "magnetic_order": "none"}, "structure": {"cell": {"a": 6.064, "c": 4.698}, "sites": [["Rb", "2d", "1/3", "2/3", 0.297], ["Zr", "1a", 0, 0, 0], ["F", "6i", 0.1608, 0.8392, 0.7666]], "relaxed_in": "r²SCAN+rVV10", "starting_structure": "a measured one from the Crystallography Open Database", "before_relaxation": {"space_group": "P-3m1", "cell": {"a": 6.16, "c": 4.82}, "sites": [["Rb", "2d", "1/3", "2/3", 0.309], ["Zr", "1a", 0, 0, 0], ["F", "6i", 0.167, 0.833, 0.794]]}}, "measured": ["Measured at an unlisted temperature: a = 6.160 Å and c = 4.820 Å (Bode and Teufer, Zeitschrift für anorganische und allgemeine Chemie 283, 18, 1956; COD 1534286). The relaxed volume is 5.5% smaller. In the measured cell, the relaxed fractional coordinates put every atom within 0.15 Å of its measured place."], "notes_on_the_results": {"notes": ["Relaxed Rb₂ZrF₆: space group P-3m1, 9 atoms in the primitive cell, 16.62 Å³ per atom, 4.18 g/cm³", "Neighbours: Rb has 12 F (3 at 2.86, 6 at 3.05 and 3 at 3.08 Å) [RbF₁₂ anticuboctahedron]. Zr has 6 F at 2.01 Å [ZrF₆ octahedron, angles 87 to 93°]. F has 1 Zr at 2.01 Å and 4 Rb (1 at 2.86, 2 at 3.05 and 1 at 3.08 Å). The shortest Rb–Zr distance is 3.77 Å and Rb–Rb 3.99 Å.", "Formation energy: −3.714 eV per atom, from bcc Rb (space group Im-3m), ω-Zr (space group P6/mmm, lower in r²SCAN+rVV10 than its usual form) and F₂ molecules.", "Magnetism: no moments survive from a start with parallel spins.", "Band gap (r²SCAN+rVV10): 7.58 eV, direct, at Γ. The valence bands are as high at a point near k = (0, 0.27, 0.33), to within 0.01 eV. Here k is in the reciprocal axes of the conventional cell."]}, "run_times": {"this_calculation": ["r²SCAN+rVV10 single point, 2 runs (9 atoms): 10 s (80 k-points, spin-polarised) and 10 s (252 k-points) on 4 vCPUs.", "r²SCAN+rVV10 relaxation (9 atoms, 80 k-points, 6 steps): 20 s on 4 vCPUs (AMD EPYC).", "r²SCAN+rVV10 single point with band energies, 2 runs (9 atoms, 80 k-points): 8 s (bands at 15 k-points) and 11 s (bands at 69 k-points) on 4 vCPUs (Intel Xeon).", "Together these used 3.9 vCPU-minutes."]}}